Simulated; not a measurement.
{"formula": "PbScPuO6", "space_group": "P-31c", "property": "electric field gradients and quadrupole couplings", "method": {"name": "r²SCAN+U (U = 1 eV on Pu)", "program": "dft", "known_error": "In our tests on 74 crystals, none a known magnet or with a U, 83 quadrupole couplings lay typically 10% from the measured ones, but small ones can be far off, and in four salts with nearly degenerate d orbitals Fe's Mössbauer splittings were mostly 1.6 to 3 times too large."}, "notes": ["The gradients are for atoms at rest. Vzz is the tensor's principal value of largest size. A coupling is the size of eQVzz/h, for the isotope's tabulated quadrupole moment Q (Stone, IAEA, INDC(NDS)-0833, 2021).", "Spin–orbit coupling is left out, which can move the gradients at and beside Pb and Pu. In our tests it moved some heavy elements' by next to nothing, and Bi's in Bi₂Se₃ by over half.", "We haven't compared a gradient at Pb with measurement, so the known error doesn't cover it.", "The gradients are those of the magnetic state, whose order, uneven filling of the orbitals or slight distortion can give a site a gradient or an asymmetry that the structure's symmetry forbids. Where it makes a site's atoms differ, the largest is given. An NQR line leaves out the hyperfine field of that order, which would split it.", "The remaining notes are on the crystal's structure and ground state.", "With spin–orbit coupling a gap in r²SCAN+U is usually too narrow, so it needn't be nearer the real one than the gap without.", "r²SCAN+U can choose the wrong magnetic order, or give one to a crystal that really has none."], "caution": "The crystal's structure or ground state is in some doubt; see the notes after the results.", "structure": {"cell": {"a": 5.532, "c": 10.359}, "sites": [["Pb", "2b", 0, 0, 0], ["Sc", "2c", "1/3", "2/3", 0.25], ["Pu", "2d", "2/3", "1/3", 0.25], ["O", "12i", 0.015, 0.3771, 0.6458]], "relaxed_in": "r²SCAN+U (U = 1 eV on Pu)", "starting_structure": "a calculated one from the Alexandria database"}, "values": {"sites": {"Pb": {"Vzz_1e21_V_per_m2": -4.85, "asymmetry": 0.01}, "Sc": {"Vzz_1e21_V_per_m2": 1.87, "asymmetry": 0.0, "Vzz_axis": "along c", "isotope": "45Sc", "quadrupole_coupling_size_MHz": 9.96, "highest_NQR_line_MHz": 2.13}, "Pu": {"Vzz_1e21_V_per_m2": null}, "O": {"Vzz_1e21_V_per_m2": 4.84, "asymmetry": 0.41, "isotope": "17O", "quadrupole_coupling_size_MHz": 3.0, "highest_NQR_line_MHz": 0.872}}}, "ground_state": {"method": "r²SCAN+U", "program": "dft", "energy_above_hull_meV_per_atom": 150, "magnetic_order": "antiferromagnetic"}, "notes_on_the_results": {"notes": ["In 10²¹ V/m², Vzz comes out as +21.2 (asymmetry 0.00) at Pu. That isn't given as a value, since the f shell may be partly filled, and this calculation can't be relied on for which of its orbitals are filled.", "The remaining notes are on the crystal's structure and ground state.", "The ground state's moments on plutonium are the spins alone, without the orbital moments that spin–orbit coupling brings. The real moments on plutonium, and their order, may be quite different, or they may vanish.", "The electrons with a U may settle in several states, and this is the lowest that a search found in this cell.", "The ground state's band edges weren't searched for again with spin–orbit coupling, so its gap with that may be too wide."]}, "run_times": {"this_property": ["r²SCAN+U single point with electric field gradients (36 atoms, 96 k-points, spin-polarised): 2.9 min on 16 vCPUs (Intel Xeon)."]}}